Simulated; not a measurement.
{"formula": "ScMg2Zn", "space_group": "Cmcm", "property": "optical response and colour of a metal", "method": {"name": "r²SCAN", "program": "dft", "known_error": "In our tests on 21 metals, its reflectance near 633 nm missed the measured one by 4 percentage points in the median, but by 19 to 28 in copper, TiN and AuAl₂, and in an earlier test by 38 in VN."}, "notes": ["The spectrum is that of independent particles, without local fields or spin–orbit coupling. The free electrons' damping isn't calculated, but taken as 0.1 eV. The transitions between bands are smeared by 0.1 eV, and their lifetimes, which would smooth peaks and dips, are left out.", "A reflectance is a flat surface's at normal incidence, and the colour is that of its mirror reflection in daylight. They and ε are means over polarisations. The film is free-standing and has that mean ε, and the sunlight is AM1.5G. The sphere is far smaller than the wavelength, and a value for a range is a mean over photon energy.", "The lowest plasmon is taken as the first energy at which ε₁ rises through zero with an ε₂ under 2, or under 5 if that zero is sharp. The strongest peak of energy loss can lie far higher. Over 8 eV ε₁ often grazes zero, so the plasmon can be many eV wide, and another zero could have counted. Its energy hasn't been tested against measurement."], "caution": "The crystal's structure or ground state is in some doubt; see the notes after the results.", "values": {"unscreened_plasma_energy_of_free_electrons_eV": 4.18, "least_unscreened_plasma_energy_over_polarisations_eV": 3.87, "polarisation_of_plasmon_and_onset": "along b", "lowest_plasmon_eV": 12.27, "interband_onset_eV": null, "reflectance_percent": {"450 nm": 51, "550 nm": 59, "633 nm": 60, "650 nm": 62}, "permittivity_at_633_nm": {"ε1": -5.9, "ε2": 18}, "interband_ε2": {"0.5 eV": 75, "0.75 eV": 39, "1 eV": 28, "1.25 eV": 24, "1.5 eV": 23, "2 eV": 18, "3 eV": 11, "5 eV": 6.6}, "plasmonic_quality_−ε1/ε2_at_633_nm": 0.33, "colour_CIELAB": {"L*": 81, "a*": -2, "b*": 7, "C*": 7}, "sunlight_absorbed_by_an_opaque_piece_percent": 38, "daylight_through_a_10_nm_film_percent": 26, "width_of_hyperbolic_range_eV": 0.0, "absorption_of_a_small_sphere_in_water_um2_per_um3": {"400 to 700 nm": 20, "700 to 1350 nm": 5.2}, "mean_interband_ε2_from_800_to_2500_nm": 34}, "structure": {"cell": {"a": 5.975, "b": 11.129, "c": 4.787}, "sites": [["Sc", "4c", 0, 0.1856, 0.25], ["Mg", "8g", 0.2463, 0.4242, 0.25], ["Zn", "4c", 0, 0.6688, 0.25]], "relaxed_in": "r²SCAN", "starting_structure": "a calculated one from the Open Quantum Materials Database"}, "ground_state": {"method": "r²SCAN", "program": "dft", "energy_above_hull_meV_per_atom": 59, "magnetic_order": "none"}, "notes_on_the_results": {"notes": ["The free electrons' plasma energy is 4.18 eV (4.3 along a, 4.3 along b and 3.9 along c). The plasmon is given for light polarised along b, where the crystal conducts best. That polarisation's ε₁ first rises through zero at 3.98 eV, but with an ε₂ of 8.7 that is too damped to count as a plasmon. The lowest zero that is sharp, or has little loss, is the plasmon at 12.27 eV.", "Up to 8 eV, the mean ε₂ of the transitions between bands has a local peak of 14 at 4.2 eV. For light polarised along b, the ε₂ of the transitions between bands is already over 1 at 0.3 eV, the lowest energy that is looked at, so no onset is given. A clear window, in which it stays under 1 just above the plasmon, is looked for only where the plasmon lies under 5 eV.", "At 633 nm, depending on the polarisation, it reflects 62% along a, 57% along b and 62% along c, a contrast of 6 points by the unrounded values.", "Between 0.5 and 5 eV, a small sphere of it in water absorbs with its most prominent peak at 3.72 eV, where its cross-section for each volume is 44 μm² per μm³ and ε is −3.4 + 7.6i for the polarisation that absorbs most. By 5 eV that cross-section has risen further, to 68. The sphere's plasmon needs ε₁ near −3.5 and a small ε₂.", "From 3.57 eV to 4.09 eV, ε₁ is negative for one polarisation and positive for another, and that is the widest of several such stretches. But to count as hyperbolic it has to be larger in size than ε₂ in both, and no such range is 0.05 eV wide. Within that stretch it comes nearest at 3.79 eV, where ε is 3.1 + 8.8i along a, −2.6 + 7.3i along b and −1.3 + 8.7i along c.", "The remaining notes are on the crystal's structure and ground state.", "Another structure of this formula, one from Alexandria in space group I4/mmm, lies 47 meV per atom below the crystal."]}, "run_times": {"this_property": ["r²SCAN single point with independent-particle optics (8 atoms, 384 k-points, 192-point k-mesh for the optics, 103 bands, k·p interpolation between the k-points): 2.0 min on 4 vCPUs (Intel Xeon)."]}}